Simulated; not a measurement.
{"formula": "La2Mg5Ag3", "space_group": "Cmc2_1", "property": "electric field gradients and quadrupole couplings", "method": {"name": "r²SCAN", "program": "dft", "known_error": "In our tests on 74 crystals, 83 quadrupole couplings of various elements lay typically 10% from the measured ones, and within 25% four times in five, though small ones can be far off."}, "notes": ["The gradients are for atoms at rest. Vzz is the tensor's principal value of largest size. A coupling is the size of eQVzz/h, for the isotope's tabulated quadrupole moment Q (Stone, IAEA, INDC(NDS)-0833, 2021). A site's number counts its element's sites in the structure's order."], "caution": "Some of these results are doubtful; see the notes after them.", "values": {"sites": {"La1": {"Vzz_1e21_V_per_m2": 5.94, "asymmetry": 0.93, "Vzz_axis": "towards a neighbouring Ag", "isotope": "139La", "quadrupole_coupling_size_MHz": 29.6, "highest_NQR_line_MHz": 5.75}, "La2": {"Vzz_1e21_V_per_m2": -10.5, "asymmetry": 0.49, "Vzz_axis": "along a", "isotope": "139La", "quadrupole_coupling_size_MHz": 52.5, "highest_NQR_line_MHz": 11.0}, "Mg1": {"Vzz_1e21_V_per_m2": 1.1, "asymmetry": 0.48, "isotope": "25Mg", "quadrupole_coupling_size_MHz": 5.31, "highest_NQR_line_MHz": 1.53}, "Mg2": {"Vzz_1e21_V_per_m2": -0.63, "asymmetry": 0.93, "isotope": "25Mg", "quadrupole_coupling_size_MHz": 3.04, "highest_NQR_line_MHz": 0.814}, "Mg3": {"Vzz_1e21_V_per_m2": 0.92, "asymmetry": 0.53, "isotope": "25Mg", "quadrupole_coupling_size_MHz": 4.43, "highest_NQR_line_MHz": 1.27}, "Mg4": {"Vzz_1e21_V_per_m2": 0.84, "asymmetry": 0.5, "isotope": "25Mg", "quadrupole_coupling_size_MHz": 4.04, "highest_NQR_line_MHz": 1.16}, "Mg5": {"Vzz_1e21_V_per_m2": 0.58, "asymmetry": 0.67, "isotope": "25Mg", "quadrupole_coupling_size_MHz": 2.8, "highest_NQR_line_MHz": 0.781}, "Ag1": {"Vzz_1e21_V_per_m2": 9.45, "asymmetry": 0.04}, "Ag2": {"Vzz_1e21_V_per_m2": -4.67, "asymmetry": 0.66}, "Ag3": {"Vzz_1e21_V_per_m2": 4.8, "asymmetry": 0.12}}}, "structure": {"cell": {"a": 4.823, "b": 27.051, "c": 7.38}, "sites": [["La", "4a", 0, 0.0207, 0], ["La", "4a", 0, 0.3245, 0.0705], ["Mg", "4a", 0, 0.1011, 0.3647], ["Mg", "4a", 0, 0.205, 0.8892], ["Mg", "4a", 0, 0.2124, 0.282], ["Mg", "4a", 0, 0.3705, 0.5429], ["Mg", "4a", 0, 0.4447, 0.1814], ["Ag", "4a", 0, 0.11, 0.7452], ["Ag", "4a", 0, 0.2688, 0.5905], ["Ag", "4a", 0, 0.4519, 0.7933]], "relaxed_in": "r²SCAN", "starting_structure": "a calculated one from the Alexandria database"}, "ground_state": {"method": "r²SCAN", "program": "dft", "energy_above_hull_meV_per_atom": 38, "magnetic_order": "none"}, "notes_on_the_results": {"notes": ["At Mg1, Mg2, Mg3, Mg4, Mg5, Ag1, Ag2 and Ag3, a coarser mesh of k-points may change the gradient by up to a quarter, or by 0.04 × 10²¹ V/m² where it is small.", "Where the asymmetry is near 1, Vzz's sign and axis say little."]}, "run_times": {"this_property": ["r²SCAN single point with electric field gradients, 2 runs (20 atoms): 51 s (200 k-points) and 95 s (450 k-points) on 16 vCPUs (Intel Xeon)."]}}